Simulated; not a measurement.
{"formula": "Gd5Sb3", "space_group": "P6_3/mcm", "property": "magnetic moments under pressure", "method": {"name": "r²SCAN+rVV10, from cells of slightly less and more volume with the shape and atoms relaxed, at 0 K", "program": "dft", "known_error": "In our tests of r²SCAN on three strongly magnetic metals, the net moment's fall with pressure was within 12% of the measured one in two of them, but three times too small in YFe₂, and in 29 crystals whose d ln m/d ln V was 1 or more, another meta-GGA found no magnetic order in half, and typically differed by a factor of two in the rest."}, "notes": ["The values leave out spin–orbit coupling."], "caution": "The crystal's structure or ground state is in some doubt; see the notes after the results.", "values": {"log_moment_slope_with_log_volume": 0.1, "hydrostatic_bulk_modulus_GPa": 66.8}, "structure": {"cell": {"a": 9.074, "c": 6.347}, "sites": [["Gd", "4d", "1/3", "2/3", 0], ["Gd", "6g", 0.2513, 0, 0.25], ["Sb", "6g", 0.6132, 0, 0.25]], "relaxed_in": "r²SCAN+rVV10", "starting_structure": "a calculated one from the Open Quantum Materials Database"}, "ground_state": {"method": "r²SCAN+rVV10", "program": "dft", "energy_above_hull_meV_per_atom": 4, "magnetic_order": "ferromagnetic"}, "notes_on_the_results": {"notes": ["With 2% less and more volume (steps of 0.02 in ln V), and the shape and atoms relaxed, in the same magnetic order, the pressure changes by +1.39 and −1.28 GPa, which is a bulk modulus of 66.8 GPa. Each 1% of volume changes a by 0.29% and c by 0.41%.", "The integral of the spin density's size, which is 4.94 μB per atom, changes by −0.19% when squeezed and by +0.20% when stretched, so d ln m/d ln V is 0.10. The net moment changes by −0.059 and +0.063 μB per formula unit.", "The remaining notes are on the crystal's structure and ground state.", "r²SCAN+rVV10 can choose the wrong magnetic order in a metal."]}, "run_times": {"this_property": ["r²SCAN+rVV10 relaxation in a fixed cell, 5 runs (16 atoms, 288 k-points, spin-polarised): from 30 s (1 step) to 68 s (3 steps) on 16 vCPUs (AMD EPYC), summing to 4.2 min."]}}